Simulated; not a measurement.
{"formula": "Ag2TiSnS4", "space_group": "Pmn2_1", "property": "band gap under pressure", "method": {"name": "r²SCAN, from cells of slightly less and more volume with the shape and atoms relaxed, at 0 K", "program": "dft", "known_error": "In our tests of r²SCAN on nine mostly stiff crystals without moments, the gap's dE/d ln V was on average 1.0 eV from the measured one and its dE/dP 7 meV per GPa, though a soft crystal's error per GPa can be many times that."}, "notes": ["The slopes leave out spin–orbit coupling, which can change them.", "The remaining notes are on the crystal's structure and ground state.", "r²SCAN puts Cu's and Ag's filled d levels too high, so such a compound's gap is typically 0.6 to 1.1 eV too narrow, and can close."], "caution": "Some of these results are doubtful; see the notes after them.", "values": {"gap_slope_with_pressure_meV_per_GPa": null, "gap_slope_with_log_volume_eV": null, "least_direct_gap_slope_with_log_volume_eV": -1.76, "hydrostatic_bulk_modulus_GPa": 36.6}, "structure": {"cell": {"a": 9.053, "b": 6.612, "c": 6.393}, "sites": [["Ag", "4b", 0.2527, 0.1995, 0], ["Ti", "2a", 0, 0.6622, 0.0112], ["Sn", "2a", 0, 0.2623, 0.4764], ["S", "2a", 0, 0.3382, 0.8866], ["S", "2a", 0, 0.6463, 0.3752], ["S", "4b", 0.2017, 0.8254, 0.8952]], "relaxed_in": "r²SCAN", "starting_structure": "a calculated one from the Alexandria database"}, "ground_state": {"method": "r²SCAN", "program": "dft", "energy_above_hull_meV_per_atom": 68, "band_gap_eV": 1.34, "band_gap_with_spin_orbit_eV": 1.3, "magnetic_order": "none"}, "notes_on_the_results": {"notes": ["With 2% less and more volume (steps of 0.02 in ln V), and the shape and atoms relaxed, the pressure changes by +0.74 and −0.72 GPa, which is a bulk modulus of 36.6 GPa. Each 1% of volume changes a by −0.02%, b by 0.60% and c by 0.42%.", "The r²SCAN gap changes by +40 meV when squeezed and by −30 meV when stretched. Those make no single slope. The squeezed side alone gives a dE/d ln V of −1.99 eV and the stretched side −1.51, and neither counts as a result.", "The least direct gap changes by +39 meV when squeezed and by −31 meV when stretched, so its dE/d ln V is −1.76 eV and its dE/dP is 48.0 meV per GPa."]}, "run_times": {"this_property": ["r²SCAN relaxation in a fixed cell, 8 runs (16 atoms, 96 k-points): from 20 s (3 steps) to 38 s (6 steps) on 16 vCPUs (AMD EPYC), summing to 3.6 min.", "r²SCAN single point with band energies, 3 runs (16 atoms, 24 k-points, bands at 49 k-points): 14 to 16 s each on 16 vCPUs (AMD EPYC), summing to 44 s.", "Together these used 70 vCPU-minutes."]}}